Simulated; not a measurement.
{"material": "amorphous SiO₂/largely crystalline HfO₂ with an oxide layer of 75% Ge and 25% B", "family": "dipole layers between amorphous silica and largely crystalline hafnia", "design": {"dopant": "Ge", "codopant": "B", "share": 25}, "added_cations_1e14_per_cm2": {"B": 1.81, "Ge": 5.44}, "method": "Learned potentials made this structure. NEP89 quenched the two films, and PET-MAD relaxed them, and then, with every mass set to 25 u, melted the middle of the stack at 5000 K, held it at 3200 K for 4.5 ps, cooled it to 1400 K in 9 ps and then to 100 K, and relaxed it. r²SCAN at 500 eV (PAW, Γ point, dipole correction) then relaxed it for up to 12 steps, towards 0.12 eV/Å. Atoms tagged 0 stayed where the potentials put them, and those tagged 2 moved as one body. The undoped stacks' and crystalline oxides' values were calculated beforehand in the DFT code, with the same PAW files. A threshold shift is the vacuum step of a blank, which is the same stack with a layer of HfO₂, less this stack's.", "check_against_measurements": "This method missed its check: for six elements, differences between mean shifts were 0.32 V off, where 0.25 was allowed and predicting no change gives 0.44. That supports a large change's direction, and not its size. The other quantities are unchecked. No measured shift was compared for B. No measured shift was compared for Ge.", "limits": "There is no silicon channel, gate metal or fixed charge, and the layer was put at the interface by hand. The potentials have no explicit long-range electrostatics. PET-MAD's energies favour large dipoles more than r²SCAN's do, so it probably exaggerates differences between layers. The slab's free faces can set its gap. The melt's height is fixed by an assumed volume for each oxide, which the added thickness mostly repeats.", "note": "This is one small glass. Its step scatters from glass to glass by 0.6 to 1.2 V, depending on the layer, so only the mean of many is a prediction. A state's shares are as the DFT code divides it among the atoms, and another division would give other shares.", "zero_of_the_shifts": "The blank only adds HfO₂ to HfO₂, which should shift nothing, yet its vacuum step lies 0.26 ± 0.05 V from that of the stack with no layer, for an unknown cause. So the zero of these shifts is unsure by about that much, and those from the blank were mostly more negative than the measured ones. This layer's mean shift is negative from the blank and positive from the stack with no layer, so the calculation doesn't show which way it moves a threshold.", "threshold_shift_of_all_cells_V": {"mean": -0.161, "standard_error": 0.087, "cells": 124, "mean_from_the_stack_with_no_layer": 0.099}, "r2SCAN": {"vacuum_step_hafnia_less_silica_eV": -0.717, "slab_gap_eV": 3.815, "highest_filled_state_shares": {"O": 0.96, "Si": 0.0, "Hf": 0.04, "Ge": 0.0, "B": 0.0}, "lowest_empty_state_shares": {"O": 0.61, "Si": 0.03, "Hf": 0.1, "Ge": 0.24, "B": 0.02}, "threshold_shift_V": -0.928, "largest_force_left_eV_per_angstrom": 0.077, "dopants": {"B": {"effective_coordination_number": 2.97, "oxygen_bond_angstrom": 1.374, "share_of_its_oxygens_on_Si": 0.17, "share_of_its_oxygens_on_Hf": 0.33}, "Ge": {"effective_coordination_number": 4.08, "oxygen_bond_angstrom": 1.758, "share_of_its_oxygens_on_Si": 0.22, "share_of_its_oxygens_on_Hf": 0.61}}, "Si_O_Si_bridges": 45, "oxygens_on_one_Si": 6, "O_O_bonds": 0}, "structure_from_the_learned_potentials": {"cell_angstrom": [10.5, 10.5, 29.0], "elements": "O Si Si O O Si Si O O Si O O Si O O O O O Si O O O O O O O O O Si O O Si O O O Si Si O O O Si O O O Si O O Si O O Si Si Si O Si O O O O Si O O Si Si Si O Si Si O O O O O O Hf O Hf Hf O O O O Hf Hf O Hf O O O O O O Hf Hf O O Hf Hf O O Hf O O Hf Hf O O O O Hf Hf O O Hf O O Hf O O O O O Hf O O Hf O Hf O Hf O O O O Hf O O O Hf O O O O Hf O O O O Ge O O O Ge O Ge Ge Ge O O O O O B O O B Ge", "tags": "01110100000101101000111101010101000000001111011110100011100101011101100111221122212122111222121122112212222111121121112212121211122222121122112111111111111111111111111", "positions_angstrom": [[0.079, 10.281, 7.673], [7.898, 3.0, 11.453], [6.88, 5.642, 10.697], [1.247, 3.888, 9.872], [1.404, 2.57, 7.469], [6.522, 3.262, 9.063], [5.028, 10.358, 7.037], [2.867, 2.865, 5.359], [10.083, 4.404, 7.693], [9.795, 4.608, 6.081], [2.537, 8.238, 8.441], [7.848, 2.752, 9.85], [1.362, 2.436, 5.848], [9.043, 8.199, 11.541], [4.795, 0.36, 11.122], [9.0, 10.304, 5.514], [7.61, 6.867, 9.942], [5.268, 10.115, 8.616], [1.043, 3.939, 8.269], [8.203, 4.44, 5.73], [8.756, 9.102, 9.072], [5.77, 6.261, 11.699], [1.384, 1.736, 11.683], [0.693, 8.907, 10.195], [4.459, 1.349, 6.734], [10.304, 10.361, 12.257], [0.972, 0.906, 5.457], [4.447, 8.33, 10.635], [0.024, 10.211, 6.036], [2.301, 4.798, 12.034], [4.045, 9.175, 6.504], [5.135, 1.925, 11.274], [6.815, 3.069, 7.513], [0.403, 8.743, 5.514], [2.076, 5.134, 7.874], [9.358, 0.05, 8.725], [3.682, 5.298, 8.096], [0.218, 3.483, 5.321], [10.279, 6.094, 5.631], [7.656, 1.917, 5.394], [4.832, 7.538, 12.019], [0.871, 7.986, 12.682], [7.788, 4.627, 11.61], [3.879, 2.474, 12.139], [0.621, 7.326, 6.254], [3.633, 5.29, 9.746], [6.538, 2.286, 12.042], [5.29, 9.658, 10.176], [6.808, 9.344, 10.634], [2.228, 7.192, 6.044], [10.495, 8.873, 11.671], [4.264, 2.882, 6.205], [7.805, 0.562, 6.259], [8.265, 0.832, 7.804], [10.345, 1.273, 11.467], [5.255, 2.487, 9.746], [6.287, 4.823, 9.431], [6.435, 10.212, 6.255], [4.238, 3.925, 7.462], [2.154, 5.142, 10.464], [4.31, 6.599, 7.342], [1.316, 6.491, 10.148], [3.308, 7.849, 7.053], [2.509, 1.951, 12.823], [1.156, 7.756, 9.133], [9.918, 0.955, 9.934], [7.058, 3.302, 5.942], [8.036, 8.367, 10.299], [3.537, 6.965, 12.811], [5.545, 3.432, 5.326], [0.199, 7.421, 7.839], [9.266, 2.357, 12.04], [9.704, 3.894, 19.947], [7.135, 2.675, 19.383], [4.152, 3.865, 22.153], [0.27, 3.868, 23.628], [3.289, 1.123, 17.892], [8.903, 8.288, 15.616], [5.567, 5.62, 21.671], [3.038, 5.615, 21.865], [2.712, 0.364, 23.676], [9.346, 2.271, 17.73], [6.816, 2.114, 23.254], [7.994, 4.081, 18.265], [8.289, 5.615, 21.866], [6.816, 9.114, 23.254], [1.949, 3.065, 13.866], [2.934, 2.627, 16.402], [4.535, 5.382, 17.42], [7.961, 7.363, 23.678], [5.521, 3.868, 23.626], [5.565, 2.118, 21.668], [1.81, 8.786, 17.369], [1.567, 9.112, 23.255], [9.688, 5.252, 17.829], [4.46, 3.711, 20.051], [1.566, 5.614, 23.256], [4.153, 7.365, 22.155], [0.532, 3.97, 15.967], [7.837, 1.57, 15.353], [1.566, 2.114, 23.254], [0.271, 0.368, 23.627], [1.264, 6.893, 17.778], [9.404, 3.865, 22.154], [9.403, 7.366, 22.154], [0.27, 7.369, 23.63], [0.316, 2.119, 21.67], [5.95, 10.468, 15.081], [0.449, 9.536, 18.342], [0.241, 5.749, 19.494], [3.957, 5.507, 19.297], [3.039, 9.114, 21.866], [5.353, 7.98, 17.785], [6.522, 6.594, 17.198], [7.962, 0.364, 23.676], [1.741, 1.745, 18.852], [0.325, 5.841, 16.245], [4.93, 2.319, 17.889], [2.711, 7.362, 23.678], [3.038, 2.117, 21.865], [8.323, 7.679, 17.475], [8.288, 9.116, 21.866], [4.898, 3.696, 16.179], [2.712, 3.864, 23.679], [9.636, 7.404, 19.962], [9.402, 0.366, 22.153], [9.434, 0.388, 20.001], [5.17, 9.073, 19.41], [5.532, 8.631, 12.972], [4.152, 0.366, 22.153], [5.52, 0.369, 23.627], [0.318, 5.619, 21.671], [8.289, 2.116, 21.864], [5.52, 7.368, 23.629], [8.96, 9.074, 18.936], [0.317, 9.118, 21.67], [8.94, 10.03, 16.856], [2.587, 0.045, 16.157], [6.817, 5.614, 23.255], [5.567, 9.118, 21.671], [6.806, 7.634, 15.356], [4.601, 0.697, 19.809], [7.962, 3.864, 23.678], [10.427, 1.99, 19.514], [0.255, 1.296, 15.472], [7.027, 5.652, 18.895], [0.634, 8.345, 15.568], [6.825, 4.407, 16.616], [1.428, 2.618, 15.486], [4.234, 4.669, 14.512], [5.616, 2.245, 15.083], [4.193, 7.358, 20.052], [6.551, 9.03, 14.291], [3.031, 8.929, 14.56], [5.503, 2.282, 19.714], [3.081, 5.374, 13.484], [9.213, 1.175, 16.343], [1.872, 6.18, 14.607], [3.357, 9.613, 18.374], [9.381, 6.429, 15.139], [8.252, 9.306, 14.037], [7.067, 9.503, 19.263], [6.504, 1.247, 15.166], [2.76, 0.642, 13.778], [2.08, 5.048, 19.345], [2.815, 10.281, 14.831], [1.685, 7.902, 14.17]]}, "structure_after_r2SCAN": {"cell_angstrom": [10.5, 10.5, 29.0], "elements": "O Si Si O O Si Si O O Si O O Si O O O O O Si O O O O O O O O O Si O O Si O O O Si Si O O O Si O O O Si O O Si O O Si Si Si O Si O O O O Si O O Si Si Si O Si Si O O O O O O Hf O Hf Hf O O O O Hf Hf O Hf O O O O O O Hf Hf O O Hf Hf O O Hf O O Hf Hf O O O O Hf Hf O O Hf O O Hf O O O O O Hf O O Hf O Hf O Hf O O O O Hf O O O Hf O O O O Hf O O O O Ge O O O Ge O Ge Ge Ge O O O O O B O O B Ge", "tags": "01110100000101101000111101010101000000001111011110100011100101011101100111221122212122111222121122112212222111121121112212121211122222121122112111111111111111111111111", "positions_angstrom": [[0.079, 10.281, 7.673], [7.906, 3.045, 11.455], [6.873, 5.676, 10.7], [1.226, 3.912, 9.874], [1.404, 2.57, 7.469], [6.523, 3.294, 9.063], [5.028, 10.358, 7.037], [2.867, 2.865, 5.359], [10.083, 4.404, 7.693], [9.795, 4.608, 6.081], [2.537, 8.238, 8.441], [7.849, 2.794, 9.851], [1.362, 2.436, 5.848], [9.089, 8.212, 11.54], [4.845, 0.388, 11.118], [9.0, 10.304, 5.514], [7.638, 6.877, 9.948], [5.268, 10.115, 8.616], [1.043, 3.939, 8.269], [8.203, 4.44, 5.73], [8.766, 9.1, 9.068], [5.77, 6.316, 11.693], [1.407, 1.728, 11.613], [0.689, 8.967, 10.149], [4.459, 1.349, 6.734], [10.246, 10.426, 12.224], [0.972, 0.906, 5.457], [4.472, 8.358, 10.58], [0.024, 10.211, 6.036], [2.219, 4.885, 12.063], [4.045, 9.175, 6.504], [5.144, 1.958, 11.275], [6.815, 3.069, 7.513], [0.403, 8.743, 5.514], [2.076, 5.134, 7.874], [9.358, 0.05, 8.725], [3.682, 5.298, 8.096], [0.218, 3.483, 5.321], [10.279, 6.094, 5.631], [7.656, 1.917, 5.394], [4.831, 7.602, 11.988], [1.01, 8.174, 12.612], [7.78, 4.667, 11.614], [3.876, 2.492, 12.126], [0.621, 7.326, 6.254], [3.604, 5.298, 9.752], [6.55, 2.318, 12.042], [5.325, 9.684, 10.174], [6.843, 9.361, 10.631], [2.228, 7.192, 6.044], [10.512, 8.954, 11.634], [4.264, 2.882, 6.205], [7.805, 0.562, 6.259], [8.265, 0.832, 7.804], [10.351, 1.328, 11.43], [5.261, 2.518, 9.746], [6.282, 4.857, 9.427], [6.435, 10.212, 6.255], [4.238, 3.925, 7.462], [2.118, 5.174, 10.475], [4.31, 6.599, 7.342], [1.291, 6.526, 10.148], [3.308, 7.849, 7.053], [2.516, 1.901, 12.785], [1.148, 7.781, 9.128], [9.909, 0.992, 9.905], [7.058, 3.302, 5.942], [8.063, 8.374, 10.309], [3.514, 7.102, 12.762], [5.545, 3.432, 5.326], [0.199, 7.421, 7.839], [9.297, 2.43, 12.009], [9.405, 4.24, 19.952], [6.841, 3.0, 19.371], [3.859, 4.213, 22.148], [-0.023, 4.216, 23.623], [3.016, 1.447, 17.899], [8.763, 8.625, 15.674], [5.274, 5.968, 21.666], [2.744, 5.963, 21.86], [2.418, 0.712, 23.671], [9.084, 2.597, 17.72], [6.522, 2.462, 23.249], [7.733, 4.386, 18.268], [7.996, 5.963, 21.861], [6.523, 9.461, 23.249], [1.925, 2.924, 13.872], [2.594, 3.052, 16.528], [4.297, 5.67, 17.461], [7.668, 7.711, 23.673], [5.228, 4.216, 23.621], [5.271, 2.466, 21.663], [1.59, 9.083, 17.246], [1.274, 9.46, 23.25], [9.511, 5.455, 17.775], [4.155, 4.054, 20.04], [1.273, 5.962, 23.251], [3.86, 7.713, 22.15], [0.2, 4.145, 15.518], [7.64, 1.868, 15.265], [1.273, 2.462, 23.249], [-0.023, 0.716, 23.622], [1.117, 7.172, 17.522], [9.11, 4.213, 22.149], [9.109, 7.714, 22.149], [-0.024, 7.717, 23.625], [0.022, 2.466, 21.665], [5.771, 10.764, 14.851], [0.159, 9.725, 18.21], [-0.064, 6.063, 19.495], [3.684, 5.87, 19.306], [2.746, 9.462, 21.861], [5.089, 8.256, 17.799], [6.31, 6.925, 17.204], [7.668, 0.711, 23.672], [1.436, 1.999, 18.866], [0.139, 5.942, 16.184], [4.655, 2.634, 17.916], [2.418, 7.71, 23.673], [2.745, 2.464, 21.86], [8.112, 7.97, 17.489], [7.995, 9.463, 21.861], [4.65, 3.988, 16.24], [2.419, 4.212, 23.674], [9.372, 7.725, 19.95], [9.109, 0.714, 22.148], [9.183, 0.71, 19.981], [4.882, 9.405, 19.392], [5.505, 8.72, 12.916], [3.858, 0.713, 22.148], [5.226, 0.717, 23.622], [0.024, 5.967, 21.666], [7.995, 2.464, 21.859], [5.226, 7.716, 23.624], [8.69, 9.401, 18.946], [0.023, 9.466, 21.665], [8.58, 10.376, 16.896], [2.517, 0.472, 16.042], [6.524, 5.962, 23.25], [5.274, 9.466, 21.666], [6.646, 7.965, 15.385], [4.296, 1.034, 19.817], [7.669, 4.212, 23.673], [10.152, 2.323, 19.525], [0.052, 1.451, 15.595], [6.839, 5.985, 18.899], [0.413, 8.898, 15.413], [6.581, 4.73, 16.624], [1.215, 2.773, 15.454], [3.99, 4.881, 14.556], [5.376, 2.492, 15.203], [3.9, 7.713, 20.056], [6.449, 9.285, 14.226], [2.926, 9.012, 14.864], [5.206, 2.622, 19.728], [2.916, 5.623, 13.48], [8.952, 1.486, 16.345], [1.704, 6.439, 14.587], [3.097, 9.934, 18.31], [9.311, 6.794, 15.147], [8.152, 9.545, 14.018], [6.782, 9.812, 19.246], [6.3, 1.529, 15.107], [2.797, 0.501, 13.596], [1.788, 5.46, 19.336], [2.802, 10.422, 14.831], [1.515, 8.174, 14.232]]}, "run_times": ["melt and quench of 2 cells with the learned potential PET-MAD, 64 runs (167 atoms): 2,628 to 5,734 s each on 4 vCPUs (AMD EPYC, Intel Xeon).", "r²SCAN relaxation, 127 runs (167 atoms): 89 to 947 s each on 16 vCPUs (AMD EPYC, Intel Xeon).", "HSE06 single point, 4 runs (167 atoms): 550 to 1,149 s each on 16 vCPUs (AMD EPYC, Intel Xeon)."]}